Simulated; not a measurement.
{"formula": "Ag3ReBr2F6", "space_group": "C2/m", "property": "orbital make-up of the electronic states", "method": {"name": "r²SCAN, with Löwdin's projections of the states", "program": "our DFT code", "known_error": "In our tests on 61 crystals, our DFT code and VASP agreed within 0.05 eV on a centre and 1 point on a share nine times in ten, but another choice of orbitals often changes a share by 10 to 60% of itself, and typically moves a centre by 0.1 eV, or by 0.3 for an early metal's d and 0.7 for a metal's p."}, "notes": ["Our DFT code projects the states on free atoms' orbitals, made orthogonal by Löwdin's method, and our own script averages over energy, so counts and shares are approximate.", "A shell's centre is the mean energy of the middle 80% of its filled states, over all its element's atoms, and its marks are the means around their 10% and 90% points. Its count includes its share of the bonds, so a formally empty shell has one too.", "What a shell has below the lowest energy that is counted, as in the 2s bands of N, O and F, is left out, so its count can be short.", "Energies are from the valence-band top, and states are counted down to −12 eV. A shell may have gaps between its marks, so its centre is a mean and needn't be a level. Weight in a distant band can pull a mark far out, and the centre too.", "The shares of the highest filled and the lowest empty state are means over any states that are degenerate with them. Those within 0.3 eV can differ, since a flatter band nearby can outweigh that state.", "The rest of the states lies in shells that aren't named, such as most elements' outer s, or in no orbital, as between the atoms. Most metals' empty p shells aren't projected on, so their neighbours' counts and shares take in part of that weight.", "These states are calculated without spin–orbit coupling, which would split Br 4p and Re 5d.", "The remaining notes are on the crystal's structure and ground state.", "The magnetic orders were compared without spin–orbit coupling, which is strong on Re, and can change which is lowest.", "r²SCAN can choose the wrong magnetic order, or give one to a crystal that really has none."], "caution": "The crystal's structure or ground state is in some doubt; see the notes after the results.", "structure": {"cell": {"a": 13.75, "b": 7.13, "c": 4.591, "beta": 91.29}, "sites": [["Ag", "2a", 0, 0, 0], ["Ag", "4f", 0.25, 0.25, 0.5], ["Re", "2d", 0, 0.5, 0.5], ["Br", "4i", 0.1849, 0, 0.1354], ["F", "4i", 0.3823, 0, 0.7135], ["F", "8j", 0.0595, 0.311, 0.7309]], "relaxed_in": "r²SCAN", "starting_structure": "a calculated one from the Alexandria database"}, "values": {"filled_shells": {"Ag 4d": {"electrons_per_atom": 9.9, "centre_eV": -2.34, "lower_mark_eV": -3.8, "upper_mark_eV": -1.3}, "Re 5d": {"electrons_per_atom": 4.0, "centre_eV": -5.09, "lower_mark_eV": -7.9, "upper_mark_eV": -0.2}, "Br 4p": {"electrons_per_atom": 5.5, "centre_eV": -2.88, "lower_mark_eV": -4.7, "upper_mark_eV": -0.9}, "F 2p": {"electrons_per_atom": 5.5, "centre_eV": -5.44, "lower_mark_eV": -7.5, "upper_mark_eV": -4.0}}, "shares_within_0.3_eV_of_the_valence_band_top_percent": {"Re 5d": 54, "F 2p": 31, "Ag 4d": 7, "Br 4p": 6, "the rest": 2}, "shares_within_0.3_eV_of_the_conduction_band_bottom_percent": {"Re 5d": 62, "F 2p": 30, "Ag 4d": 3, "Br 4p": 2, "the rest": 3}, "shares_of_the_highest_filled_state_percent": {"Re 5d": 43, "F 2p": 29, "Ag 4d": 14, "Br 4p": 13, "the rest": 1}, "shares_of_the_lowest_empty_state_percent": {"Re 5d": 64, "F 2p": 30, "Ag 4d": 1, "Br 4p": 1, "the rest": 4}}, "ground_state": {"method": "r²SCAN", "program": "our DFT code", "energy_above_hull_meV_per_atom": 0, "magnetic_order": "antiferromagnetic", "kind_of_order_is_decided_in_this_method": false}, "notes_on_the_results": {"notes": ["The remaining notes are on the crystal's structure and ground state.", "The magnetic order is undecided, since the lowest states are too close to rank with confidence.", "The gap depends on the order: in r²SCAN and on the same k-points, another state, with a net moment of 2.0 μB per formula unit, has a gap that is 0.06 eV narrower.", "Without a U, the gap in r²SCAN of a compound with moments on an open d shell can be several times too narrow."]}, "run_times": {"this_property": ["Our DFT code, r²SCAN single point with density of states (24 atoms, 100 k-points, 486-point k-mesh for the density of states, spin-polarised): 4.2 min on 16 vCPUs (Intel Xeon)."]}}